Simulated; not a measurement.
{"formula": "La2O3", "space_group": "Ia-3", "property": "a calculation that gave no result", "of": "the cohesive energy", "method": {"name": "diffusion Monte Carlo on cohesion, starting from the crystal as relaxed in r²SCAN", "program": "Quantum ESPRESSO 7.5; QMCPACK 4.4.0", "in_general": "Fixed-node diffusion Monte Carlo on LDA's orbitals with ccECP pseudopotentials, extrapolated from two supercells and two time steps, without vibrations or spin–orbit coupling. In our tests this set-up missed twelve simple crystals' measurements without zero-point energy (Goldzak et al., 2022) by 0.05 eV per atom on average and 0.12 at most. r²SCAN's average was 0.06. This set-up missed some compounds of Ti or later groups' metals by up to 0.8. Quantum ESPRESSO gives the crystal's orbitals and size corrections, and QMCPACK its energy. The free atoms are QMCPACK's on PySCF's orbitals, or PySCF's alone for H, Li, Be, Na and Mg. Our own scripts extrapolate the energies."}, "notes": ["Its times may leave out other runs that it had begun."], "structure": {"cell": {"a": 11.379}, "sites": [["La", "8a", 0, 0, 0], ["La", "24d", 0.2789, 0, 0.25], ["O", "48e", 0.102, 0.1393, 0.6285]], "relaxed_in": "r²SCAN", "starting_structure": "a calculated one from the Materials Project"}, "notes_on_the_results": {"notes": ["The calculation failed on La₂O₃ in Ia-3. In one of its supercells the walk, or the fit of its trial wavefunction, was unstable."]}, "run_times": {"this_calculation": ["Quantum ESPRESSO, LDA ground states without and with the KZK finite-size correction (40 atoms, 4×4×4 k-mesh, 420 Ry cutoff): 69 min on 32 vCPUs (Intel Xeon)."]}}